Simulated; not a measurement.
{"material": "amorphous Ta₆₀Zr₄₀ oxide", "family": "optical oxide films and glasses", "design": {"base": "Ta", "second": "Zr", "second_percent": 40, "third": null, "third_percent": 0, "fourth": null, "fourth_percent": 0}, "nominal_atomic_percent": {"O": 69.7, "Ta": 18.18, "Zr": 12.12}, "method": "One cell of this glass, which learned potentials quenched from the melt and DFT then relaxed. One cell's values scatter about the glass's. Springs kept the hot anions from pairing. So fast a quench leaves more disorder than a real glass has, and the composition may really crystallise or unmix. VASP then calculated the cells in r²SCAN+rVV10 at one k-point, without spin. A cell counts as relaxed if no force is over 0.15 eV/Å. A learned potential proposes how the ions follow a strain or a field, and directions in which it slides are pinned. That can leave one cell's modulus a fifth too high. The moduli are Voigt's averages, an upper bound. Neighbours are counted within 1.32 times the cation's usual distance to its three nearest anions, and their means are over the cations. The mean bond length averages each kind of bond's median. The formation energy is from the elements' crystals and molecules, whose runs had their own cutoff and k-meshes, with no correction. The electrons' responses are plain r²SCAN's. The spectrum is of independent electrons on a finer mesh, with the empty bands raised by HSE06's shift. Tauc's line is fitted where α is 30,000 to 200,000 per cm, and no gap is given where it ends well below the cells' lowest transitions. The index is at 633 nm, from ε∞ in a finite field, with that spectrum's dispersion.", "check_against_measurements": {"summary": "Against measurements on dense films and bulk glasses of oxides and oxynitrides, this method's mean error, and its root-mean-square error in a change, were: density 1% low and 5% (45 cases); Young's modulus 18% low and 21% (29 cases); index 1% high and 3% (34 cases); dielectric constant κ 3% low and 37% (76 cases); Tauc gap 13% low and 23% (31 cases, and 1 with no value). Over amorphous materials of all sorts, they were 1% high and 2% for 50 bond lengths, and 1% high and 13% for 53 coordination numbers. No formation energy or thermal conductivity was compared.", "properties": {"density": {"bar": "met", "least_change_taken_as_resolved": "12%"}, "Young's modulus": {"bar": "missed, with an error in a change of 21% (23% among films), against a bar of 11% and 64% for predicting no change", "least_change_taken_as_resolved": "26%"}, "refractive index": {"bar": "missed, with an error in a change of 4.1% among films, against a bar of 3.5% and 19% for predicting no change", "least_change_taken_as_resolved": "7%"}, "dielectric constant κ": {"bar": "missed, with an error in a change of 37% (45% among films), against a bar of 15% and 90% for predicting no change", "least_change_taken_as_resolved": "57%"}, "Tauc gap": {"bar": "missed, with an error in a change of 23%, against a bar of 9% and 39% for predicting no change", "least_change_taken_as_resolved": "26%"}, "mean bond length": {"bar": "missed, with an error in a change of 2.7% among films, against a bar of 2% and 22% for predicting no change", "least_change_taken_as_resolved": "4%"}, "mean coordination number": {"bar": "missed, with an error in a change of 13% (15% among films), against a bar of 10% and 69% for predicting no change", "least_change_taken_as_resolved": "17%"}}}, "known_limit": "In the comparison with measurements, five of nine films with much La or Zr had a calculated κ of 1.6 to 1.8 times the measured one, though two of LaLuO₃ had a third too little. So a rise in κ that comes from adding either may not be real.", "atoms_in_the_cell": {"O": 69, "Ta": 18, "Zr": 12}, "density_g_per_cm3": 6.953, "youngs_modulus_gpa": 112.597, "mean_coordination": 6.133, "mean_bond_length_angstrom": 2.051, "formation_energy_ev_per_atom": -3.256, "static_dielectric_constant": 18.768, "refractive_index": 2.134, "tauc_gap_ev": 4.685, "bulk_modulus_gpa": 107.95, "shear_modulus_gpa": 42.452, "electronic_dielectric_constant": 4.382, "hse06_gap_between_levels_at_gamma_ev": 4.784, "failures": [], "structure_from_the_learned_potential": {"cubic_cell_side_angstrom": 10.991, "positions_angstrom": {"O": [[9.369, 2.539, 4.635], [8.205, 6.01, 4.38], [10.99, 4.167, 0.386], [9.496, 6.114, 10.677], [7.006, 1.318, 3.247], [3.972, 5.898, 6.564], [3.959, 4.776, 9.771], [6.196, 4.019, 2.87], [6.805, 6.283, 6.511], [2.353, 9.436, 3.861], [3.457, 7.024, 10.977], [2.501, 0.731, 2.094], [0.128, 4.656, 4.44], [0.512, 5.412, 8.93], [7.688, 5.661, 9.025], [10.112, 5.634, 2.383], [5.803, 3.997, 8.134], [10.58, 8.854, 4.445], [3.825, 1.607, 10.294], [1.811, 3.625, 6.698], [8.611, 10.677, 1.701], [9.07, 8.009, 1.66], [2.312, 3.803, 0.823], [4.341, 2.564, 1.83], [1.21, 9.226, 8.876], [10.985, 2.615, 2.335], [4.284, 4.075, 4.9], [0.801, 7.405, 10.433], [0.234, 0.464, 5.85], [6.051, 6.227, 0.465], [9.654, 0.741, 10.238], [6.127, 3.493, 10.614], [5.526, 8.606, 6.166], [9.402, 3.259, 9.61], [7.114, 3.214, 5.611], [3.928, 2.109, 7.631], [5.475, 7.425, 3.556], [1.889, 6.757, 4.168], [1.337, 6.036, 1.417], [0.187, 8.653, 6.759], [6.245, 8.9, 1.061], [2.33, 4.226, 3.419], [3.948, 9.187, 9.1], [2.508, 7.09, 8.717], [10.012, 10.298, 8.303], [8.335, 0.532, 6.876], [9.438, 4.734, 7.117], [9.107, 0.076, 4.449], [2.917, 8.702, 6.18], [1.17, 6.543, 6.53], [3.323, 0.444, 5.671], [0.362, 8.69, 1.866], [9.601, 7.169, 8.343], [0.925, 1.613, 10.903], [8.546, 2.702, 1.228], [5.114, 10.238, 3.189], [4.074, 5.683, 2.11], [3.297, 9.018, 1.25], [7.516, 9.134, 8.891], [7.763, 9.117, 3.577], [6.054, 0.354, 5.527], [1.447, 2.096, 4.542], [6.205, 0.703, 0.803], [1.278, 1.022, 8.349], [0.099, 10.939, 2.784], [5.732, 7.02, 8.733], [8.274, 8.416, 6.402], [1.582, 10.219, 10.989], [6.43, 1.163, 8.85]], "Ta": [[1.843, 9.938, 2.126], [10.482, 6.914, 1.026], [9.562, 9.483, 2.779], [0.666, 4.477, 2.459], [2.715, 1.994, 0.714], [4.315, 4.12, 2.956], [5.801, 5.333, 9.907], [10.833, 1.387, 4.089], [0.414, 10.972, 9.527], [9.587, 5.018, 9.018], [10.135, 2.528, 0.312], [6.647, 10.391, 2.069], [5.061, 2.384, 9.004], [2.638, 8.638, 10.238], [7.506, 1.363, 5.082], [7.654, 7.471, 7.988], [1.357, 8.176, 5.16], [0.593, 7.403, 8.207]], "Zr": [[9.238, 4.543, 5.157], [4.206, 7.711, 7.488], [8.131, 0.059, 8.84], [5.691, 4.628, 6.284], [9.751, 10.033, 6.19], [7.04, 7.591, 4.743], [4.436, 10.024, 5.055], [6.589, 2.565, 1.509], [2.135, 5.534, 10.501], [4.877, 7.512, 1.631], [2.253, 5.003, 5.442], [2.052, 1.646, 6.516]]}}, "structure_relaxed_by_dft": {"cubic_cell_side_angstrom": 10.922, "positions_angstrom": {"O": [[9.325, 2.53, 4.542], [8.097, 6.003, 4.359], [0.182, 4.129, 0.194], [9.406, 6.049, 10.637], [7.026, 1.308, 3.151], [3.965, 5.915, 6.507], [3.718, 4.412, 9.71], [6.217, 4.01, 2.877], [6.731, 6.358, 6.517], [2.336, 9.352, 3.821], [3.758, 6.728, 10.699], [2.55, 0.606, 2.103], [0.182, 4.654, 4.438], [0.409, 5.348, 8.815], [7.537, 5.733, 9.021], [10.007, 5.376, 2.347], [5.682, 4.194, 8.169], [10.504, 8.769, 4.419], [3.823, 1.526, 10.241], [1.759, 3.616, 6.684], [8.605, 10.534, 1.581], [8.956, 7.782, 1.856], [2.325, 3.705, 1.023], [4.39, 2.449, 1.883], [1.14, 9.083, 8.905], [0.037, 2.557, 2.255], [4.311, 4.013, 4.932], [0.859, 7.215, 10.429], [0.27, 0.444, 5.777], [6.17, 6.17, 0.544], [9.639, 0.785, 10.196], [5.97, 3.619, 10.606], [5.488, 8.631, 6.121], [9.274, 3.237, 9.507], [7.085, 3.201, 5.587], [3.905, 2.189, 7.548], [5.383, 7.44, 3.606], [1.919, 6.719, 4.155], [1.346, 5.95, 1.476], [0.18, 8.61, 6.747], [6.183, 8.873, 0.989], [2.383, 4.193, 3.5], [3.879, 9.137, 9.051], [2.484, 6.993, 8.641], [9.936, 10.299, 8.275], [8.29, 0.594, 6.803], [9.263, 4.748, 7.027], [9.079, 0.06, 4.387], [2.864, 8.763, 6.164], [1.153, 6.514, 6.486], [3.348, 0.541, 5.508], [0.283, 8.582, 1.801], [9.489, 7.168, 8.318], [0.984, 1.556, 10.838], [8.577, 2.786, 1.207], [5.033, 10.26, 3.039], [4.088, 5.592, 2.118], [3.187, 8.636, 1.251], [7.421, 9.211, 8.839], [7.633, 9.157, 3.537], [6.022, 0.351, 5.408], [1.44, 2.112, 4.48], [6.303, 0.767, 0.67], [1.359, 0.929, 8.279], [0.128, 10.816, 2.731], [5.623, 7.097, 8.727], [8.221, 8.437, 6.372], [1.667, 10.083, 0.011], [6.434, 1.416, 8.777]], "Ta": [[1.803, 9.779, 2.069], [10.375, 6.763, 1.099], [9.47, 9.397, 2.772], [0.752, 4.376, 2.495], [2.772, 1.907, 0.777], [4.335, 4.031, 2.987], [5.443, 5.496, 9.934], [10.779, 1.347, 4.032], [0.459, 10.879, 9.486], [9.37, 5.016, 8.933], [10.121, 2.523, 0.235], [6.613, 10.378, 1.979], [4.945, 2.53, 8.991], [2.656, 8.419, 10.18], [7.48, 1.368, 5.013], [7.538, 7.507, 7.993], [1.337, 8.133, 5.142], [0.551, 7.311, 8.174]], "Zr": [[9.192, 4.539, 5.06], [4.152, 7.744, 7.381], [8.04, 0.201, 8.798], [5.708, 4.635, 6.272], [9.685, 9.98, 6.187], [6.994, 7.616, 4.741], [4.398, 10.003, 4.921], [6.613, 2.64, 1.427], [1.961, 5.285, 10.414], [4.922, 7.401, 1.646], [2.288, 5.003, 5.456], [2.066, 1.658, 6.457]]}}, "run_times": ["melt and quench on the learned potential PET-MAD-S 1.6 (with VASP's single points, to correct its pressure), 6 runs (99 atoms): 5,823 to 7,791 s each on 4 vCPUs (AMD EPYC, Intel Xeon).", "r²SCAN+rVV10 relaxation in VASP, 6 runs (99 atoms): 301 to 1,187 s each on 16 vCPUs (AMD EPYC, Intel Xeon).", "r²SCAN response to a field in VASP, 4 runs (99 atoms): 1,424 to 2,601 s each on 16 vCPUs (AMD EPYC, Intel Xeon).", "r²SCAN+rVV10 force constants in VASP, 4 runs (99 atoms): 466 to 764 s each on 16 vCPUs (AMD EPYC, Intel Xeon).", "r²SCAN+rVV10 elastic constants in VASP, 6 runs (99 atoms): 778 to 1,481 s each on 16 vCPUs (AMD EPYC).", "HSE06 levels in VASP, 4 runs (99 atoms): 163 to 409 s each on 16 vCPUs (AMD EPYC, Intel Xeon).", "r²SCAN optical spectrum in VASP, 4 runs (99 atoms): 481 to 1,045 s each on 16 vCPUs (AMD EPYC, Intel Xeon)."]}